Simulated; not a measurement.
{"property": "capture of carriers at a defect's level", "host": "4H-SiC", "formula": "SiC", "space_group": "P6_3mc", "defect": "F on a site of C next to N on a site of C", "symbol": "F_C–N_C", "level": "(0/-1)", "lies_on": "the hexagonal site of C and the quasi-cubic site of C", "series": ["Capture at the levels of F_C–N_C in 4H-SiC", "Capture at the (0/-1) level of F_C in 4H-SiC, alone and with a neighbouring defect", "Capture at the (0/-1) level of N_C in 4H-SiC, alone and with a neighbouring defect"], "method": "Every value is calculated by DFT, and not measured, in our plane-wave PAW DFT code. Each is under its method's name: the screened hybrid HSE06; DD-r²SCAN, which is r²SCAN with a share of 1/ε∞ = 0.151 of unscreened exact exchange; the middle-range hybrid HISS; or plain r²SCAN, whose gap is too narrow. The cell has 160 sites, on r²SCAN's lattice, with a shifted 2×2×2 k-mesh and smooth cutoffs centred on 510 eV (HSE06 and HISS) and 570 eV (DD-r²SCAN and r²SCAN). Each charge's start came from a search of many sites, shapes and spins in r²SCAN and HSE06, on an earlier build. HSE06 relaxed those starts. To find two states that a downhill path joins, one charge's structure is then given the other charge and relaxed. Each method relaxed both states at those spins, and followed each along the line through the minima, with closed shells kept unpolarised. Lower electronic states were searched for at both minima's structures, and not at the other points. The points take a looser SCF tolerance than the default, which moved a test's energy by under 0.2 meV. Where the carrier leaves its orbital on the defect, the difference of the two curves is extended as a straight line. Levels have Kumagai and Oba's correction (Phys. Rev. B 89, 195205), and count from that method's own band edges. The ions beyond the cell are added, as a second vibration that a point charge displaces, to the relaxation energies, Huang–Rhys factors, light, barriers and cross-sections. Cross-sections follow Alkauskas, Yan and Van de Walle (Phys. Rev. B 90, 075202), on each method's anharmonic curves. All take HSE06's electron–phonon coupling with the bands within 26 meV of the edge, uncorrected for the cell's charge, and a point charge's Sommerfeld factor at HSE06's harmonic mean mass. That analysis is by our own code. There is no spin–orbit coupling, dispersion term, vibrational entropy or narrowing of the gap by vibrations.", "lab_check": {"result": "This kind missed most of the marks that were set before it was compared with measurements. Only its levels passed. The figures are HSE06's, mostly for Si, Ge and GaN, and no gate oxide or silicon nitride was checked.", "levels": "Passed in HSE06 and DD-r²SCAN, and missed in the other two. 55 of 57 were found, and missed by 0.13 eV on average (10% of the gap), and by up to 0.67. DD-r²SCAN's missed by 0.13, HISS's by 0.18 and r²SCAN's by 0.28. Differences within a host missed by 0.14 eV, which is 90% of their mean size, though those over 0.2 eV had the right sign in 93% of pairs. The only three in oxides (Ga₂O₃ and ZnO) were all about 0.4 eV too shallow (34 to 71% of their depth). HSE06's gaps of GaN and AlN are 8% too narrow, and the other hybrids' 5 to 16% too wide. Oxides' gaps may be further off.", "relaxation_energies": "Missed. 20 were too large by 0.17 eV on average (53% of the measured mean), as an offset and not a factor, and the other hybrids' were larger still. In GaN about 0.07 eV of that comes from how the measured ones are defined. Changes within a host were good to 28%, and those over 0.1 eV had the right sign in 96% of pairs. Ten phonon energies were 37% too low, largely as they leave out the ions beyond the cell.", "light": "Missed. All 16 energies were too low, by 0.45 eV on average (17%; DD-r²SCAN's missed by 12% and HISS's by 11%) and by up to 1.3 in ZnO, though changes over 0.2 eV within a host all had the right sign. Ten widths in GaN were within 11% on average, but their order was unreliable.", "cross_sections": "Missed badly. 30 of 44 got a value. The 16 that release under three times their relaxation energy were off by a median factor of 10, and by up to 10⁵. The other 14 were off by a median factor of about 6,000, and by up to 10¹⁰ or more, nearly all too low, as were all 7 at attractive centres.", "barriers": "Missed. The cross-sections' own had a value for only 11, which missed by 0.02 eV on average, or as much as their size. Of the 16 classical barriers on the curves, 8 were under 0.1 eV, and the rest were 0.12 to 2.3 eV. So a high barrier or a small cross-section here doesn't show that the real capture is slow."}, "known_error": "A random sample, of 69 levels of 25 defects, was repeated in HSE06 in a cell about twice as large, at one k-point. In gaps over 2 eV the levels moved by 0.3% of the gap on average, the relaxation energies by 1.5% of their mean and the barriers by 5% of theirs. In narrower gaps those were 1.3%, 7% and 27%, the last mostly in a few cases. Cross-sections typically moved under twofold, but at worst by over 10⁵ (in Ge). By the later, fuller set of those repeats, about one in nine distances between the minima, and one in seven Huang–Rhys factors, moved by 10% or more. Searching 26 crossings in all coordinates changed their barriers by about 20% of their mean, and lowered 5 by over 0.1 eV. In a small cell, VASP's HSE06 repeated 172 sums of the two relaxation energies to 0.3% of their mean in the wider gaps, and to 0.5% in the narrower. In one more it ended in another electronic state, and was 55% higher. A barrier that rests on an extended curve is rough. Searching 61 defects again, with three times the random moves, found a lower state at 7 of their 183 stable charges (4%).", "definitions": "Q is the mass-weighted distance along the straight line from the higher charge's minimum (x = 0) to the lower's (x = 1). A charge's relaxation energy is its energy at the other's structure above its own minimum. Its phonon energy is from the cell's curvature along Q about that minimum, and its Huang–Rhys factor counts the phonons in its relaxation. A barrier on the curves is the least classical energy at which the two states meet, with the carrier at its band's edge. Tunnelling or a crossing off the line can make a real activation energy far lower, and a repulsive centre's field adds to it. Marcus's is (released − λ)²/4λ, for the mean relaxation energy λ, where the two are within twofold. A capture is inverted if it releases more than the final charge's relaxation energy. Light's energies are vertical ones, between the level and that band's edge. They're given where they lie in the gap and both charges keep the carrier on the defect, and don't show that it glows. A width is at half height, for a Gaussian. It takes one vibration along the line for all those in the cell, and so is narrower than they would give wherever soft and stiff ones both take part. A cross-section is for direct capture by many phonons alone, into one final structure, and is the coefficient over √(3kT/m), with the density-of-states mass. It leaves out capture through excited or hydrogen-like states, other vibrations, Auger capture and light, so a real one can be far larger. The carrier is taken to be in its band, though many oxides trap holes by themselves. A host's atom between the sites, with an empty site beside it, has sometimes just swung aside by about 1 Å, with its bonds whole. A small v is a vacancy.", "notes_with_values_in_HSE06_unless_they_name_another_method": ["Some of these results are doubtful; see the notes after them."], "band_gap_eV": {"HSE06": 3.14, "DD-r²SCAN": 3.5, "HISS": 3.68, "r²SCAN": 2.61}, "level_above_valence_band_eV": {"HSE06": 3.02, "DD-r²SCAN": 3.1, "HISS": 3.41, "r²SCAN": 2.53}, "distance_between_the_minima_u½Å": {"HSE06": 1.74, "DD-r²SCAN": 1.74, "HISS": 1.87, "r²SCAN": 1.63}, "longest_move_of_an_atom_Å": {"HSE06": 0.16, "DD-r²SCAN": 0.16, "HISS": 0.17, "r²SCAN": 0.15}, "part_of_each_relaxation_energy_from_ions_beyond_the_cell_eV": 0.09, "states": [{"charge": 0, "net_spin_μB": 0, "structure_in_HSE06": "One N lies 0.42 Å from a 4-fold site of C, with 3 Si at 1.74 to 1.80 Å and 1 F at 2.25 Å. One F lies between the sites, with 2 Si at 1.62 to 1.99 Å. A 4-fold site of C is empty, 3.46 Å from the N and 1.45 Å from the F. Those two atoms are 2.25 Å apart. Of the host's other atoms, these have drawn together: Si–Si from 3.08 to 2.40 Å.", "relaxation_energy_eV": {"HSE06": 0.58, "DD-r²SCAN": 0.61, "HISS": 0.66, "r²SCAN": 0.55}, "phonon_energy_meV": {"HSE06": 37, "DD-r²SCAN": 38, "HISS": 37, "r²SCAN": 38}, "Huang_Rhys_factor": {"HSE06": 14.0, "DD-r²SCAN": 14.0, "HISS": 16.0, "r²SCAN": 13.0}}, {"charge": -1, "net_spin_μB": 1, "structure_in_HSE06": "One N lies 0.42 Å from a 4-fold site of C, with 3 Si at 1.73 to 1.81 Å and 1 F at 2.24 Å. One F lies between the sites, with 2 Si at 1.63 to 2.00 Å. A 4-fold site of C is empty, 3.47 Å from the N and 1.51 Å from the F. Those two atoms are 2.24 Å apart. Of the host's other atoms, these have drawn together: Si–Si from 3.08 to 2.35 Å.", "relaxation_is_a_rough_one_from_an_extended_curve_in": "HSE06, HISS and r²SCAN", "relaxation_energy_eV": {"HSE06": 0.5, "DD-r²SCAN": 0.49, "HISS": 0.59, "r²SCAN": 0.47}, "phonon_energy_meV": {"HSE06": 36, "DD-r²SCAN": 37, "HISS": 36, "r²SCAN": 37}, "Huang_Rhys_factor": {"HSE06": 12.0, "DD-r²SCAN": 12.0, "HISS": 15.0, "r²SCAN": 11.0}}], "electron_capture": {"reaction": "F_C–N_C(0) + e⁻ → F_C–N_C(-1)", "centre": "neutral", "energy_released_eV": {"HSE06": 0.12, "DD-r²SCAN": 0.4, "HISS": 0.27, "r²SCAN": 0.08}, "barrier_rests_on_an_extended_curve_in": "DD-r²SCAN", "barrier_on_the_curves_eV": {"HSE06": 0.08, "DD-r²SCAN": 0.01, "HISS": 0.05, "r²SCAN": 0.09}, "Marcus's_barrier_eV": {"HSE06": 0.08, "DD-r²SCAN": 0.01, "HISS": 0.05, "r²SCAN": 0.09}, "absorbed_light_that_frees_the_carrier_eV": {"HSE06": 0.71, "DD-r²SCAN": 1.01, "HISS": 0.93, "r²SCAN": 0.63}, "direct_multiphonon_cross_section_at_300_K_cm²": {"HSE06": 2.8e-16, "DD-r²SCAN": 4.5e-15, "HISS": 1.2e-15, "r²SCAN": 1.3e-16}, "its_range_among_the_hybrids_in_decades": 1.2, "in_HSE06": {"coupling_eV_per_u½Å": 0.038, "coupling_taken_at": "F_C–N_C(-1)", "Sommerfeld_factor_at_300_K": 1.0, "coefficient_at_300_K_cm³_per_s": 5.4e-09, "cross_section_cm²": {"150 K": 1.4e-16, "450 K": 3.8e-16}, "its_activation_energy_near_300_K_eV": 0.02}}, "hole_capture": {"reaction": "F_C–N_C(-1) + h⁺ → F_C–N_C(0)", "centre": "attractive", "energy_released_eV": {"HSE06": 3.02, "DD-r²SCAN": 3.1, "HISS": 3.41, "r²SCAN": 2.53}, "barrier_rests_on_an_extended_curve_in": "HSE06, DD-r²SCAN, HISS and r²SCAN", "barrier_on_the_curves_eV": {"HSE06": "over 2.5", "DD-r²SCAN": "over 2.5", "HISS": "over 2.5"}, "Marcus's_barrier_eV": {"HSE06": "over 2.5", "DD-r²SCAN": "over 2.5", "HISS": "over 2.5", "r²SCAN": 2.01}, "emitted_light_eV": {"HSE06": 2.43, "DD-r²SCAN": 2.49, "HISS": 2.75, "r²SCAN": 1.98}, "its_width_at_0_K_eV": {"HSE06": 0.4, "DD-r²SCAN": 0.41, "HISS": 0.42, "r²SCAN": 0.4}, "doubts_on_the_cross_section": "In HSE06 the capture releases over three times its relaxation energy, where one vibration gives far too little, and other routes usually take over. An attractive centre often captures much faster through its hydrogen-like states.", "direct_multiphonon_cross_section_at_300_K_cm²": {"HSE06": "under 1e-24", "DD-r²SCAN": "under 1e-24", "HISS": "under 1e-24", "r²SCAN": "under 1e-24"}, "in_HSE06": {"coupling_eV_per_u½Å": 0.031, "coupling_taken_at": "F_C–N_C(-1)", "Sommerfeld_factor_at_300_K": 13.0}}, "agreement_between_methods": {"the_level_lies": {"in the gap's upper half": "HSE06, DD-r²SCAN, HISS and r²SCAN"}, "the_lower_barrier_on_the_curves_is": {"the electron's": "HSE06, DD-r²SCAN, HISS and r²SCAN"}, "the_electron's_capture_is": {"not inverted": "HSE06, DD-r²SCAN, HISS and r²SCAN"}, "the_hole's_capture_is": {"inverted": "HSE06, DD-r²SCAN, HISS and r²SCAN"}, "range_of_λ_among_the_hybrids_as_percent_of_its_mean": 14}, "atoms_in_HSE06": {"orbital_that_takes_the_carrier": "By Löwdin's projections at x = 0.5 and one k-point, which can make like atoms differ, it has 26% on Si6 (mostly p), 20% on Si5 (mostly p) and 6% on Si7 (mostly p), and 11% on the half of the atoms that is furthest from the defect.", "bonds_and_near_distances_that_change_most_Å_from_0_to_-1": ["Si6–C1 1.889 → 1.957", "C4–Si7 1.873 → 1.934", "Si7–Si1 2.403 → 2.346", "Si9–C3 1.921 → 1.868", "Si8–C2 1.922 → 1.878", "Si7–C5 1.885 → 1.922"], "columns": "atom | place at x = 0, in Å from the defect's middle | move to x = 1, in Å | moments at x = 0 and 1, in μB | Bader charges likewise", "nearest_atoms": ["N1 | 0.71 -0.67 1.61 | 0.00 -0.01 0.00 | 0.00 0.00 | -2.35 -2.35", "F1 | 0.13 0.40 -0.28 | 0.05 0.06 0.03 | 0.00 0.03 | -0.99 -0.99", "Si1 | 0.71 -0.57 -1.45 | -0.03 0.01 0.03 | 0.00 0.04 | 2.09 1.85", "Si2 | 0.70 -2.38 1.89 | 0.00 0.00 0.00 | 0.00 0.00 | 2.95 2.95", "Si3 | 2.20 0.23 1.88 | 0.00 0.00 -0.01 | 0.00 0.00 | 2.94 2.93", "Si4 | -0.81 0.24 1.91 | 0.00 0.01 -0.04 | 0.00 0.01 | 2.93 2.92", "Si5 | -2.42 -0.45 -0.69 | 0.05 -0.12 -0.06 | 0.00 0.15 | 1.99 1.85", "Si6 | -0.99 2.00 -0.64 | 0.06 0.04 -0.12 | 0.00 0.21 | 2.38 2.17", "Si7 | -0.68 0.17 -3.26 | -0.04 0.07 0.14 | 0.00 0.10 | 2.20 2.23", "C1 | -0.88 2.03 1.25 | 0.00 0.01 -0.05 | 0.00 0.00 | -2.82 -2.80", "C2 | 0.61 2.85 -1.34 | 0.07 0.07 0.00 | 0.00 0.04 | -2.79 -2.84", "C3 | -2.36 -2.29 -1.34 | -0.04 -0.11 0.00 | 0.00 0.04 | -2.79 -2.85", "C4 | -0.84 -1.57 -3.94 | -0.02 0.04 0.04 | 0.00 0.01 | -2.87 -2.85", "C5 | 0.75 1.18 -3.94 | -0.01 0.01 0.02 | 0.00 0.02 | -2.86 -2.86", "Si8 | 0.66 4.67 -0.71 | 0.02 0.03 0.00 | 0.00 0.02 | 2.83 2.85", "Si9 | -3.91 -3.24 -0.71 | -0.02 -0.04 0.00 | 0.00 0.02 | 2.83 2.85"]}, "curves_in_HSE06": {"columns": "x | Q in u½Å | the cell's energy in eV above its own minimum, of F_C–N_C(0) | of F_C–N_C(-1). Brackets mark a point that the curve leaves out, as one charge's electrons are changing their state there or before it, and a dash one that wasn't obtained.", "points": ["-2.28 | -3.98 | 2.604 | –", "-1.68 | -2.93 | 1.402 | (1.869)", "-1.10 | -1.92 | 0.601 | (1.035)", "-0.53 | -0.93 | 0.140 | (0.520)", "0.00 | 0.00 | 0.000 | (0.327)", "0.25 | 0.44 | 0.031 | 0.236", "0.50 | 0.87 | 0.124 | 0.110", "0.75 | 1.31 | 0.278 | 0.028", "1.00 | 1.74 | 0.494 | 0.000", "1.56 | 2.72 | 1.196 | 0.152", "2.11 | 3.67 | 2.155 | 0.610", "2.66 | 4.64 | 3.378 | 1.402", "3.25 | 5.66 | (4.803) | 2.496"]}, "host_crystal": {"primitive_cell_Å": ["3.0779 0.0000 0.0000", "-1.5390 2.6655 0.0000", "0.0000 0.0000 10.0772"], "supercell_matrix": [[0, 4, 0], [2, -1, -1], [-5, -2, 0]], "nearest_image_Å": 12.3, "means_over_directions_in_r²SCAN": {"optical_permittivity": 6.64, "static_permittivity": 10.0, "mean_longitudinal_optical_phonon_meV": 121}, "masses_of_one_band_and_valley_in_HSE06": {"electron": {"density_of_states": 0.35, "harmonic_mean": 0.34}, "hole": {"density_of_states": 1.6, "harmonic_mean": 0.68}}}, "notes_on_the_results": {"notes_with_values_in_HSE06_unless_they_name_another_method": ["In F_C–N_C(0), F has left its site.", "In F_C–N_C(-1), F has left its site.", "In DD-r²SCAN the carrier changes its orbital on the defect between the minima. The curves keep to one orbital, so barriers beyond that change are less sure."]}, "run_times": ["HSE06 relaxation and search for lower electronic states in our DFT code, 3 runs (160 atoms): 27 to 49 s each on one H100.", "HSE06 in our DFT code: both charges' relaxations, the points of both curves, and the searches for lower electronic states (160 atoms): 253 s on one H100.", "HSE06 relaxation of the perfect supercell, and band edges in the primitive cell, in our DFT code (160 atoms): 17 s on one H200.", "HSE06 electron–phonon couplings with the band edges in our DFT code (160 atoms): 164 s on one H100.", "DD-r²SCAN in our DFT code: both charges' relaxations, the points of both curves, and the searches for lower electronic states (160 atoms): 365 s on one H100.", "DD-r²SCAN relaxation of the perfect supercell, and band edges in the primitive cell, in our DFT code (160 atoms): 17 s on one H200.", "HISS in our DFT code: both charges' relaxations, the points of both curves, and the searches for lower electronic states (160 atoms): 322 s on one H100.", "HISS relaxation of the perfect supercell, and band edges in the primitive cell, in our DFT code (160 atoms): 24 s on one H200.", "r²SCAN in our DFT code: both charges' relaxations, the points of both curves, and the searches for lower electronic states (160 atoms): 1,686 s on 32 vCPUs (Intel Xeon 6975P-C).", "r²SCAN relaxation of the perfect supercell, and band edges in the primitive cell, in our DFT code (160 atoms): 28 s on 32 vCPUs (AMD EPYC)."]}